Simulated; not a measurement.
{"formula": "K4CdBr6", "space_group": "R-3c", "property": "band gap", "method": {"name": "HSE06, without phonons or spin–orbit coupling, but for the values that name the coupling", "program": "dft", "known_error": "In our tests on ten ionic halides to which it gave 4 to 6 eV, HSE06 was 1.1 to 2.6 eV narrower than the measured band gap."}, "notes": ["Coordinates of k are in the reciprocal axes of the conventional cell."], "structure": {"cell": {"a": 12.6, "c": 15.493}, "sites": [["K", "6a", 0, 0, 0.25], ["K", "18e", 0.3823, 0, 0.25], ["Cd", "6b", 0, 0, 0], ["Br", "36f", 0.0344, 0.1955, 0.396]], "relaxed_in": "r²SCAN+rVV10", "starting_structure": "a calculated one from the Materials Cloud three-dimensional crystals database, as copied in the data set Massive Atomic Diversity"}, "values": {"band_gap_eV": 4.51, "gap_type": "indirect", "valence_top_at": "zone-boundary point k = (0, 0.5, 1)", "conduction_bottom_at": "Γ", "least_direct_gap_eV": 4.64, "least_direct_gap_at": "Γ", "band_gap_with_spin_orbit_eV": 4.46}, "ground_state": {"method": "r²SCAN+rVV10", "program": "dft", "energy_above_hull_meV_per_atom": 0, "band_gap_eV": 3.88, "magnetic_order": "none"}, "notes_on_the_results": {"notes": ["The gap with spin–orbit coupling is HSE06's, less the 0.05 eV that the coupling takes from the gap in r²SCAN on this structure."]}, "run_times": {"this_property": ["HSE06 single point with band energies (22 atoms, 3×3×3 k-mesh, bands at 3 k-points): 53 s on 32 vCPUs (AMD EPYC).", "r²SCAN single point, 2 runs (22 atoms): 16 s (3×3×3 k-mesh) and 21 s (54 k-points) on 4 vCPUs (AMD EPYC).", "r²SCAN single point with band energies (22 atoms, 3×3×3 k-mesh, bands at 28 k-points): 13 s on 16 vCPUs (AMD EPYC).", "r²SCAN single point with band energies (22 atoms, 3×3×3 k-mesh, bands at 9 k-points): 19 s on 4 vCPUs (AMD EPYC).", "r²SCAN+SOC single point with band energies (22 atoms, 3×3×3 k-mesh, with a search for the band edges over many further k-points): 25 s on 16 vCPUs (AMD EPYC).", "Together these used 42 vCPU-minutes.", "Of these, the runs added for a study of the band edges with spin–orbit coupling (methods run: r²SCAN, r²SCAN+SOC) used 14 vCPU-minutes.", "A calculation may also rest on runs that weren't added for it."]}}